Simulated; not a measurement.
{"formula": "In5Sn2Bi5", "space_group": "C2/m", "property": "electric field gradients and quadrupole couplings", "method": {"name": "r²SCAN+rVV10", "program": "dft", "known_error": "In our tests on 74 crystals, 83 quadrupole couplings of various elements lay typically 10% from the measured ones, and within 25% four times in five, though small ones can be far off."}, "notes": ["The gradients are for atoms at rest. Vzz is the tensor's principal value of largest size. A coupling is the size of eQVzz/h, for the isotope's tabulated quadrupole moment Q (Stone, IAEA, INDC(NDS)-0833, 2021, and for Bi arXiv:2503.19488). A site's number counts its element's sites in the structure's order. The gradients are calculated with harder PAW data than usual, which can change the gradients at elements other than Bi by about a tenth.", "Spin–orbit coupling is left out, which can move the gradients at and beside In, Sn and Bi. In our tests it moved some heavy elements' by next to nothing, and Bi's in Bi₂Se₃ by over half."], "caution": "Some of these results are doubtful; see the notes after them.", "structure": {"cell": {"a": 11.89, "b": 5.439, "c": 11.631, "beta": 113.09}, "sites": [["In", "2a", 0, 0, 0], ["In", "4i", 0.221, 0, 0.5503], ["In", "4i", 0.2405, 0, 0.2593], ["Sn", "4i", 0.464, 0, 0.7963], ["Bi", "2d", 0, 0.5, 0.5], ["Bi", "4i", 0.028, 0, 0.6965], ["Bi", "4i", 0.2972, 0, 0.9499]], "relaxed_in": "r²SCAN+rVV10", "starting_structure": "a calculated one from the Alexandria database"}, "values": {"sites": {"In1": {"Vzz_1e21_V_per_m2": 5.79, "asymmetry": 0.4, "isotope": "115In", "quadrupole_coupling_size_MHz": 108, "highest_NQR_line_MHz": 17.8}, "In2": {"Vzz_1e21_V_per_m2": 6.27, "asymmetry": 0.43, "isotope": "115In", "quadrupole_coupling_size_MHz": 117, "highest_NQR_line_MHz": 19.2}, "In3": {"Vzz_1e21_V_per_m2": -5.44, "asymmetry": 0.27, "isotope": "115In", "quadrupole_coupling_size_MHz": 102, "highest_NQR_line_MHz": 16.8}, "Sn": {"Vzz_1e21_V_per_m2": -4.59, "asymmetry": 0.57}, "Bi1": {"Vzz_1e21_V_per_m2": -15.4, "asymmetry": 0.58, "Vzz_axis": "along a (towards a neighbouring In)", "isotope": "209Bi", "quadrupole_coupling_size_MHz": 157, "highest_NQR_line_MHz": 25.5}, "Bi2": {"Vzz_1e21_V_per_m2": 12.4, "asymmetry": 0.22, "Vzz_axis": "along b", "isotope": "209Bi", "quadrupole_coupling_size_MHz": 127, "highest_NQR_line_MHz": 21.0}, "Bi3": {"Vzz_1e21_V_per_m2": -6.69, "asymmetry": 0.57, "Vzz_axis": "towards a neighbouring Bi", "isotope": "209Bi", "quadrupole_coupling_size_MHz": 68.3, "highest_NQR_line_MHz": 11.1}}}, "ground_state": {"method": "r²SCAN+rVV10", "program": "dft", "energy_above_hull_meV_per_atom": 120, "magnetic_order": "none"}, "notes_on_the_results": {"notes": ["At Bi1, a coarser mesh of k-points changes the gradient by 6%.", "At Bi2, a coarser mesh of k-points changes the gradient by 8%.", "At Bi3, a coarser mesh of k-points changes the gradient by 22%.", "By Löwdin's projections, Bi1's p orbital along the axis of Vzz holds 1.00 electrons, and the two across it 0.96 each on average; Bi2's p orbital along the axis of Vzz holds 0.98 electrons, and the two across it 1.04 each on average; Bi3's p orbital along the axis of Vzz holds 1.02 electrons, and the two across it 0.99 each on average. These counts move charge from anions to cations, so they compare only between sites with like neighbours, and to about 0.03 electron. In our tests an imbalance of under 0.2 electron followed the gradient poorly.", "At In1, In2, In3 and Sn, a coarser mesh of k-points may change the gradient by up to a quarter, or by 0.04 × 10²¹ V/m² where it is small.", "The remaining notes are on the crystal's structure and ground state.", "Started from a learned potential's guess instead, DFT relaxes the crystal into another form, with space group C2/m and 29.80 Å³ per atom, which is 14 meV per atom lower, and which the energy above the hull doesn't count."]}, "run_times": {"this_property": ["r²SCAN+rVV10 single point with electric field gradients, 2 runs (12 atoms, 800 eV cutoff): 48 s (288 k-points) and 1.9 min (576 k-points) on 16 vCPUs (AMD EPYC).", "r²SCAN+rVV10 single point (12 atoms, 288 k-points): 27 s on 16 vCPUs (AMD EPYC).", "Together these used 50 vCPU-minutes."]}}